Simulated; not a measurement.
{"formula": "BaAu5Ga2", "space_group": "Immm", "property": "plasma frequency and Fermi velocity", "method": {"name": "r²SCAN", "program": "The DFT code and BoltzTraP2 26.3.1", "known_error": "In our tests on 28 metals, its plasma frequencies missed the measured ones by 13% in the median and were mostly too high, most of all in the magnets Fe and FeSn, at 1.7 and 2.6 times the measured."}, "notes": ["BoltzTraP2 interpolated the bands from 1408 irreducible k-points. The sums over the Fermi surface are at 300 K, without spin–orbit coupling. The plasma frequency is Drude's, unscreened. All electrons are taken to have one mean free path λ, which isn't calculated. Correlations that make electrons heavier are left out."], "caution": "The crystal's structure or ground state is in some doubt; see the notes after the results.", "structure": {"cell": {"a": 4.45, "b": 7.16, "c": 10.689}, "sites": [["Ba", "2a", 0, 0, 0], ["Au", "2d", 0.5, 0, 0.5], ["Au", "8l", 0, 0.1952, 0.3583], ["Ga", "4j", 0.5, 0, 0.2597]], "relaxed_in": "r²SCAN", "starting_structure": "a calculated one from the Alexandria database"}, "values": {"plasma_frequency_eV": 4.81, "rms_fermi_velocity_1e5_m_per_s": 7.13, "resistivity_times_mean_free_path_1e-16_ohm_m2": 16.1, "lowest_plasma_frequency_eV": 3.98, "highest_plasma_frequency_eV": 5.22, "resistivity_times_mean_free_path_along_best_axis_1e-16_ohm_m2": 13.8, "resistivity_times_mean_free_path_along_worst_axis_1e-16_ohm_m2": 23.3}, "ground_state": {"method": "r²SCAN", "program": "dft", "energy_above_hull_meV_per_atom": 81, "magnetic_order": "none"}, "notes_on_the_results": {"notes": ["The plasma frequency is 5.22 eV along b, 5.13 along a and 3.98 along c, with a root mean square of 4.81. On their own k-mesh, these sums have 0.37 states per eV and atom at the Fermi level.", "The resistivity times λ is 13.8 × 10⁻¹⁶ Ω m² along a, 14.0 along b and 23.3 along c, with a harmonic mean of 16.1.", "The remaining notes are on the crystal's structure and ground state.", "The crystal lies 81 meV per atom above another structure of this formula, one built by analogy with a form of BaAu₅Ge₂, in space group Pnma."]}, "run_times": {"this_property": ["r²SCAN single point with band energies (8 atoms, 288 k-points, bands at 98 k-points): 30 s on 4 vCPUs (AMD EPYC).", "r²SCAN single point with band energies, 7 runs (8 atoms, 288 k-points): from 13 s (bands at 200 k-points) to 30 s (bands at 537 k-points) on 16 vCPUs (AMD EPYC), summing to 2.3 min.", "BoltzTraP2, band interpolation and Boltzmann transport, 4 runs (8 atoms, 5 bands): from 8 s (537 irreducible k-points) to 18 s (1,408 irreducible k-points) on 4 vCPUs (AMD EPYC), summing to 44 s.", "Together these used 41 vCPU-minutes."]}}